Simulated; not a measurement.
{"formula": "TiV6Mo5", "space_group": "Cmmm", "property": "plasma frequency and Fermi velocity", "method": {"name": "r²SCAN", "program": "The DFT code and BoltzTraP2 26.3.1", "known_error": "In our tests on 28 metals, its plasma frequencies missed the measured ones by 13% in the median and were mostly too high, most of all in the magnets Fe and FeSn, at 1.7 and 2.6 times the measured."}, "notes": ["BoltzTraP2 interpolated the bands from 9936 irreducible k-points. The sums over the Fermi surface are at 300 K, without spin–orbit coupling. The plasma frequency is Drude's, unscreened. All electrons are taken to have one mean free path λ, which isn't calculated. Correlations that make electrons heavier are left out.", "These are the figures of the magnetic order that is given, and can change much with that order."], "caution": "The crystal's structure or ground state is in some doubt; see the notes after the results.", "structure": {"cell": {"a": 4.329, "b": 13.03, "c": 6.132}, "sites": [["Ti", "2a", 0, 0, 0], ["V", "4l", 0, 0.5, 0.2561], ["V", "8n", 0, 0.1692, 0.2526], ["Mo", "2d", 0, 0, 0.5], ["Mo", "4i", 0, 0.3358, 0], ["Mo", "4j", 0, 0.3331, 0.5]], "relaxed_in": "r²SCAN", "starting_structure": "a calculated one from the Alexandria database"}, "values": {"plasma_frequency_eV": 5.48, "rms_fermi_velocity_1e5_m_per_s": 4.38, "resistivity_times_mean_free_path_1e-16_ohm_m2": 8.0, "lowest_plasma_frequency_eV": 4.81, "highest_plasma_frequency_eV": 6.25, "resistivity_times_mean_free_path_along_best_axis_1e-16_ohm_m2": 6.23, "resistivity_times_mean_free_path_along_worst_axis_1e-16_ohm_m2": 10.2, "spin_polarisation_of_current_percent": 7}, "ground_state": {"method": "r²SCAN", "program": "dft", "energy_above_hull_meV_per_atom": 24, "magnetic_order": "ferromagnetic", "kind_of_order_is_decided_in_this_method": false}, "notes_on_the_results": {"notes": ["The plasma frequency is 6.25 eV along c, 5.27 along a and 4.81 along b, with a root mean square of 5.48.", "The resistivity times λ is 6.23 × 10⁻¹⁶ Ω m² along c, 8.56 along a and 10.2 along b, with a harmonic mean of 8.00.", "The mean plasma frequency is 4.01 eV for the majority spin and 3.73 eV for the minority spin, which add in squares. In these sums the two spins have 0.39 and 0.47 states per eV and atom, with root-mean-square velocities of 4.79 and 4.02 × 10⁵ m/s. With one relaxation time, the current's spin polarisation is 7%, in favour of the majority spin.", "The remaining notes are on the crystal's structure and ground state.", "The magnetic order is undecided, since the lowest states are too close to rank with confidence. DFT often gives a metal weak moments that the real one lacks, so this one's may not be real."]}, "run_times": {"this_property": ["r²SCAN single point with band energies, 36 runs (12 atoms, 540 k-points, spin-polarised): from 24 s (bands at 88 k-points) to 55 s (bands at 552 k-points) on 16 vCPUs, summing to 23 min.", "BoltzTraP2, band interpolation and Boltzmann transport, 4 runs (12 atoms): from 8 s (24 bands, 88 irreducible k-points) to 21 s (25 bands, 1,296 irreducible k-points) on 4 vCPUs (AMD EPYC), summing to 49 s.", "BoltzTraP2, band interpolation and Boltzmann transport, 2 runs (12 atoms, 25 bands): 52 s (3,531 irreducible k-points) and 5.5 min (9,936 irreducible k-points) on 32 vCPUs (AMD EPYC).", "Together these used 9.7 vCPU-hours."]}}